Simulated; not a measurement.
{"formula": "BiGaO3", "space_group": "Cm", "property": "phonon spectrum", "method": {"name": "harmonic phonons by finite displacements in r²SCAN", "program": "Our DFT code for the forces and phonopy 4.13 for the dynamical matrices, with our own scripts for the force constants, their interpolation and the sums", "known_error": "In our tests of r²SCAN, 11 of 136 crystals with a measured structure had an imaginary mode, and in 7 crystals whose lowest mode was at 20i to 73i cm⁻¹, VASP's lay within 9 cm⁻¹ of it. Those tests had phonopy's usual interpolation, and not this one, which hasn't been tested against measurement. It's least sure for the softest sound waves, which it can make too stiff or too soft, above all in layers, chains or molecules."}, "notes": ["The force constants are from frozen waves at 14 distinct wavevectors, on a superlattice that is at least 13 Å across.", "The LO–TO splitting is from Born charges and ε∞ found by perturbation theory in our DFT code with r²SCAN.", "The optical frequencies at Γ are without the shift of the longitudinal modes.", "The zone's boundary is listed only where a wave doubles the cell.", "A negative frequency is an imaginary one.", "Wavevectors q are in the reciprocal axes of the conventional cell.", "The vibrations are calculated without spin–orbit coupling, which can shift them with such heavy atoms.", "The remaining notes are on the crystal's structure and ground state.", "With spin–orbit coupling a gap in r²SCAN is usually too narrow, so it needn't be nearer the real one than the gap without."], "caution": "Some of these results are doubtful; see the notes after them.", "structure": {"cell": {"a": 5.256, "b": 5.232, "c": 4.744, "beta": 92.81}, "sites": [["Bi", "2a", 0, 0, 0], ["Ga", "2a", 0.4519, 0, 0.5629], ["O", "2a", 0.4249, 0, 0.178], ["O", "4b", 0.1993, 0.247, 0.6998]], "relaxed_in": "r²SCAN", "starting_structure": "a calculated one from the Open Quantum Materials Database"}, "values": {"has_imaginary_modes": true, "most_imaginary_frequency_cm-1": -39, "most_imaginary_at": "q = (1, 0, 0)", "highest_frequency_cm-1": 722, "optical_frequencies_at_gamma_cm-1": [89, 113, 203, 226, 258, 283, 356, 399, 417, 594, 607, 650], "highest_longitudinal_frequency_at_gamma_cm-1": 697, "frequencies_at_zone_boundary_cm-1": {"q = (1, 0, 0)": [-39, 77, 116, 128, 150, 209, 243, 268, 290, 308, 388, 400, 564, 627, 715], "q = (0, 0, 1/2)": [24, 53, 109, 145, 145, 172, 190, 266, 288, 350, 402, 532, 596, 621, 703], "q = (1, 0, 1/2)": [27, 80, 102, 124, 196, 204, 250, 270, 300, 306, 358, 382, 555, 607, 722], "q = (1/2, 1/2, 0)": [42, 80, 128, 159, 195, 229, 255, 280, 365, 383, 448, 515, 575, 623, 639], "q = (1/2, 1/2, 1/2)": [46, 76, 103, 139, 170, 205, 254, 280, 368, 408, 471, 486, 563, 577, 680]}, "dispersion_cm-1": {"(ζ, 0, 0)": {"ζ = 0": [0, 0, 0, 89, 149, 203, 227, 283, 341, 399, 404, 527, 594, 636, 654], "ζ = 1/4*": [27, 45, 82, 93, 161, 215, 223, 281, 340, 396, 407, 533, 570, 646, 654], "ζ = 1/2": [20, 77, 91, 108, 187, 233, 238, 269, 331, 389, 400, 493, 544, 639, 682], "ζ = 3/4*": [-36, 83, 108, 114, 205, 210, 252, 273, 304, 359, 387, 405, 557, 630, 706], "ζ = 11/12*": [-39, 78, 115, 127, 160, 209, 246, 270, 291, 313, 388, 400, 563, 627, 714], "ζ = 1": [-39, 77, 116, 128, 150, 209, 243, 268, 290, 308, 388, 400, 564, 627, 715]}, "(0, ζ, 0)": {"ζ = 0": [0, 0, 0, 113, 148, 226, 244, 258, 341, 356, 417, 530, 607, 623, 650], "ζ = 1/4*": [33, 42, 77, 126, 158, 221, 245, 274, 340, 350, 413, 535, 585, 641, 646], "ζ = 1/2": [57, 68, 94, 136, 181, 228, 258, 279, 314, 359, 395, 514, 546, 635, 678], "ζ = 3/4*": [63, 64, 97, 141, 198, 211, 255, 280, 288, 346, 378, 425, 557, 629, 705], "ζ = 1": [-39, 77, 116, 128, 150, 209, 243, 268, 290, 308, 388, 400, 564, 627, 715]}, "(0, 0, ζ)": {"ζ = 0": [0, 0, 0, 89, 123, 203, 231, 264, 283, 359, 399, 532, 594, 622, 696], "ζ = 1/8*": [9, 22, 39, 97, 126, 202, 226, 267, 284, 357, 399, 532, 595, 622, 696], "ζ = 1/4*": [18, 39, 74, 113, 133, 198, 213, 272, 286, 352, 400, 533, 596, 622, 697], "ζ = 3/8*": [23, 50, 99, 132, 141, 185, 198, 270, 288, 349, 401, 533, 596, 622, 701], "ζ = 1/2": [24, 53, 109, 145, 145, 172, 190, 266, 288, 350, 402, 532, 596, 621, 703]}}, "density_of_states": {"bin_width_cm-1": 40, "percent_of_modes": [2, 10, 8, 5, 9, 8, 9, 5, 5, 6, 5, 2, 3, 5, 3, 6, 2, 5, 0], "percent_imaginary": 0.3}, "mean_frequency_cm-1": null, "zero_point_energy_meV_per_atom": null, "vibrational_entropy_J_per_K_mol_atoms": null, "isochoric_heat_capacity_J_per_K_mol_atoms": null}, "ground_state": {"method": "r²SCAN", "program": "our DFT code", "energy_above_hull_meV_per_atom": 28, "magnetic_order": "none"}, "notes_on_the_results": {"notes": ["For the interpolation, each force constant, apart from the dipoles' part, which is summed by Ewald's method, is shared among its pair's periodic images, with weights that fall as the seventh power of their distance, and the shares are then adjusted to meet Born and Huang's conditions of rotational invariance and zero stress. That leaves the modes at the superlattice's own wavevectors as they were calculated.", "There are imaginary modes at 1 of the 14 wavevectors that were calculated. The lowest calculated mode is 39i cm⁻¹ at the zone-boundary point q = (1, 0, 0). It has 51% of its kinetic energy on Bi and 49% on O, and moves the atoms mostly along b. O moves furthest. So the crystal would distort at 0 K, unless zero-point motion prevents it. Heat can make such a structure stable, which harmonic phonons can't show.", "The sums over the modes don't count as values, since they need every mode to be real. With every imaginary mode, which is 0.3% of all, taken as a real one of the same size, the sums over the zone give a mean frequency of 316 cm⁻¹, a zero-point energy of 58.7 meV per atom, and at 298 K an entropy of 23.8 and a heat capacity of 19.9 J/(K·mol of atoms).", "The dispersion's lines are in the reciprocal axes of the conventional cell, and run from Γ up to the wave that doubles the primitive cell. A point with * is interpolated, which is least sure for the lowest branches, and can make a real mode imaginary, or an imaginary one real. At ζ = 0 the longitudinal modes have their shift for that direction.", "The remaining notes are on the crystal's structure and ground state.", "The crystal's relaxation moved far from the starting structure.", "Another structure of this formula, a measured one (COD 4002370) in space group Pcca, lies 13 meV per atom below the crystal.", "Without spin–orbit coupling, a wide gap in r²SCAN of an oxide of Bi is typically within about 10% of the measured edge of absorption."]}, "run_times": {"this_property": ["Our DFT code, r²SCAN single point, 76 runs: from 9 s (5 atoms, 256 k-points) to 26 s (10 atoms, 128 k-points) on 4 vCPUs, summing to 21 min.", "Our DFT code, r²SCAN single point, 94 runs (20 atoms, 64 k-points): 8 to 17 s each on 16 vCPUs (AMD EPYC), summing to 18 min.", "Our DFT code, r²SCAN DFPT permittivity and Born charges with their ground state (5 atoms, 144 k-points, further k-points of its own for the field's response): 20 s on 4 vCPUs (AMD EPYC).", "phonopy, phonon spectrum and thermal properties from given force constants (5 atoms): 3 s on 4 vCPUs (Intel Xeon).", "phonopy, phonon spectrum and thermal properties from given force constants (5 atoms): 10 s on 1 vCPU (Intel Xeon).", "phonopy, phonon density of states from given force constants (5 atoms): 4 s on 1 vCPU (Intel Xeon).", "phonopy, phonon dispersion from given force constants (5 atoms): 1 s on 1 vCPU (Intel Xeon).", "Together these used 6.1 vCPU-hours."]}}